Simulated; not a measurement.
{"property": "core-level binding energies and their shifts (XPS)", "surface": "amorphous SiO₂ with 4.1 OH per nm²", "species": "pyridine (pyridine), adsorbed whole. No atom of it is within bonding distance of the surface. It accepts 1 hydrogen bond.", "structure_from": "r²SCAN+rVV10 in our DFT code relaxed it, after a search with a learned potential. It's the lowest structure found in which the adsorbate stays whole, and its reactions, which may lead lower, weren't searched for. In that functional it lies at -1.17 eV from the clean slab and the free adsorbate.", "series": ["Core levels after adsorption of aromatic rings on amorphous SiO₂ with 4.1 OH per nm², changing the ring", "Core levels after adsorption of pyridine on hydroxylated amorphous oxides, changing the oxide", "Core levels after adsorption of pyridine on hydroxylated SiO₂, changing its form and face", "Core levels after adsorption of pyridine on the metals, nitrides and oxides that meet in selective deposition, changing the surface", "Core levels after adsorption of pyridine on amorphous SiO₂, changing how the surface is ended"], "slab": "The slab was cut from a glass that the learned potential PET-MAD-S 1.6 quenched from the melt, and that r²SCAN+rVV10 relaxed to zero stress. Its lower part is held, and the cut bonds there are capped with H or OH. That potential chose which silanols to condense, and annealed the top, and r²SCAN+rVV10 then chose among several forms. Here its cell has 60 O, 29 Si, 17 H, 5 C and N in all, on 1.45 nm², which makes 0.69 of the added species per nm². This is one patch of 1.5 nm² of one glass, whose sites differ from each other and from other patches'. It has strained small rings, and hollows about 5 Å deep. The clean face is metastable, as a rearranged form of a slab of 101 atoms lies about 1.6 eV lower in r²SCAN+rVV10.", "definition": "A binding energy is the energy that takes one electron out of that atom's core shell, with the other electrons relaxed and the nuclei held, as in the main line of an X-ray photoelectron spectrum (XPS). It counts from the clean face's vacuum level, with the substrate's own lines held where they are on the clean face, as spectra are aligned in practice. A measured spectrum counts from the sample's Fermi level, and so lies several eV lower, so it's the distances between the lines here, the substrate's included, that compare with one. A shift is this line less the other, so that a positive one is a higher binding energy. Its initial-state part is the change in the depth of the shell's Kohn–Sham level without a hole, and its final-state part is the rest, which is negative where the hole is better screened. Satellites, multiplets and vibrations are left out.", "method": "Plane-wave PAW DFT in VASP 6.6.1, in r²SCAN, HSE06 and PBEsol, all on that one structure, with a cutoff of 450 eV, real-space projectors, Gaussian smearing of 0.05 eV, the Γ point, and the Coulomb kernel cut off across the vacuum. The PAW files are O, Si_GW, H, C and N_GW. Each energy is the difference of two self-consistent total energies, with and without the hole (ΔSCF). The hole is spherical and has no spin, and the rest of the core is frozen. The runs have no spin. The electron leaves the slab. Our own classical correction turns the thin slab, with a hole in every cell, into a thick solid with one hole. It treats the hole as a charge in a layered dielectric (after Komsa and Pasquarello, Phys. Rev. Lett. 110, 095505, 2013), whose permittivity is the slab's own answer to a field in r²SCAN. With a hole the bands' fillings are held, with few or no empty bands, so VASP's warnings of too few bands and of their order are expected. The energy is minimised until a step gains under 3 meV, or for at most 16 steps (twice, if those still gain over 30), in PBEsol from the ground state's orbitals, and then in each other functional from the last one's. That aims at the state which grows out of the ground state, though where the hole pulls an empty level down, electrons can drift into it. Charges are Bader's, from critic2, and count the hole's own. They're only a rough guide to a shift, since a hole makes its atom's basin swell, and the border between two atoms of one element moves easily. So a species' gain of Bader electrons overstates what the hole draws from the slab, most of all where its atom is bonded to the surface. A bond here is a distance within about 0.4 Å of the sum of two covalent radii.", "scale": "The calculation gives only differences, so each functional is made to match one measured line of each element, which no shift depends on: N 1s at 405.52 eV in NH3 gas (as given by Jana and Herbert, 2023); C 1s at 290.84 eV in CH4 gas (as given by Wang and Chong, 2025); O 1s at 539.9 eV in H2O gas (as given by Ozaki et al., 2016); Si 2p3/2 at 107.1 eV in SiH4 gas (our estimate from the 107.3 eV that Ozaki et al., 2016 give for Si 2p, which we take for the doublet's centre).", "known_errors": "Our lab check was on OH, water and small molecules on oxides, half of them on TiO₂. r²SCAN missed 14 measured shifts between two lines of one element in one sample by 0.30 eV on average, or 11% of their mean size (HSE06 by 0.31 eV and PBEsol by 0.29 eV), and by 1.1 at most, and had the right sign in 14 of the 14 of 0.2 eV or more. It missed 4 distances between lines of unlike elements by 0.34 eV on average, or 0.16% (HSE06 by 0.26 eV and PBEsol by 0.53 eV), and by 0.5 at most. That met our own marks. It had no case like this one, with such a species on this sort of substrate, so these values' errors may be larger. On the molecules by which we chose the PAW files, r²SCAN's shifts differed on average from those of all-electron PySCF, whose whole core relaxes, by 0.04 eV for N (1%; 8 molecules; 0.02 eV in the final-state part alone), 0.05 eV for C (1%; 10 molecules; 0.03 eV in the final-state part alone), 0.03 eV for O (2%; 8 molecules; 0.05 eV in the final-state part alone) and 0.18 eV for Si (7%; 6 molecules; 0.11 eV in the final-state part alone). In tests on a few insulators and semiconductors, a line moved by 0.03 eV on average and 0.16 at most with the holes twice as far apart, at the same coverage (21 holes, in PBEsol); by 0.03 eV on average and 0.10 at most with a thicker slab (9 holes, in PBEsol); by 0.01 eV on average and 0.08 at most with a finer k-mesh (15 holes, in PBEsol); by 0.03 eV on average and 0.13 at most with a cutoff of 600 eV and exact projectors (9 holes, in r²SCAN). Between our thin slabs of one compound, the distance of the substrate's own lines from each other varies by up to about 0.4 eV (0.7 in SrTiO₃). No shift of a surface species from a free molecule was checked against measurements, and such a one also has the error of the face's vacuum level. The lines are for this coverage, and include the field of the species in the other cells. In three PBEsol tests outside metals, a quarter of the coverage moved a line by 0.14 to 0.37 eV, or 14 to 27% of the species' change to the vacuum level. A line also depends on its structure: bonds 0.02 Å shorter moved one molecule's Hf 4f by 0.22 eV.", "substrate": {"about": "Its own lines are of a hole on one atom near the clean slab's middle, which is only 5 Å under its outermost atoms, moved by their initial-state shifts to the mean of that element's atoms there.", "binding_energy_eV": {"Si 2p3/2": {"r²SCAN": 108.86, "HSE06": 108.91, "PBEsol": 108.59}, "O 1s": {"r²SCAN": 538.2, "HSE06": 538.17, "PBEsol": 538.16}}, "standard_deviation_of_those_atoms'_levels_in_r²SCAN_eV": {"Si": 0.18, "O": 0.16}, "electronic_permittivity_in_the_slab's_middle_in_r²SCAN": 2.3, "change_of_the_vacuum_level_from_the_clean_face's_in_r²SCAN_eV": -0.08}, "lines": [{"line": "N 1s", "atom": "N1", "which_is": "N in pyridine (which has no bond to the surface), bonded to 2 C", "atoms_like_it_with_itself": 1, "bond_lengths_ang": {"C": [1.34, 1.34]}, "hydrogen_bonds": ["accepted from O, 1.54 Å from the H"], "height_over_the_clean_face's_outermost_heavy_atom_ang": -0.2, "binding_energy_eV": {"r²SCAN": 404.99, "HSE06": 405.02, "PBEsol": 405.04}, "shifts": [{"from": "free pyridine's N bonded to 2 C", "eV": {"r²SCAN": 0.41, "HSE06": 0.4, "PBEsol": 0.36}, "initial-state_part_in_r²SCAN_eV": 1.27, "final-state_part_in_r²SCAN_eV": -0.86}], "in_r²SCAN": {"bader_charge_without_and_with_the_hole_e": [-1.35, -1.2], "species'_gain_of_bader_electrons_with_the_hole": 0.12, "correction_for_the_hole's_images_already_included_eV": 2.32}}, {"line": "C 1s", "atom": "C2", "which_is": "C in pyridine (which has no bond to the surface), bonded to H, N and C", "atoms_like_it_with_itself": 2, "bond_lengths_ang": {"H": [1.08], "N": [1.34], "C": [1.39]}, "height_over_the_clean_face's_outermost_heavy_atom_ang": -0.6, "binding_energy_eV": {"r²SCAN": 291.31, "HSE06": 291.37, "PBEsol": 291.3}, "shifts": [{"from": "free pyridine's C bonded to H, N and C", "eV": {"r²SCAN": -0.03, "HSE06": -0.03, "PBEsol": -0.1}, "initial-state_part_in_r²SCAN_eV": 0.77, "final-state_part_in_r²SCAN_eV": -0.8}], "in_r²SCAN": {"bader_charge_without_and_with_the_hole_e": [0.42, -0.7], "species'_gain_of_bader_electrons_with_the_hole": 0.08, "correction_for_the_hole's_images_already_included_eV": 2.31}}, {"line": "C 1s", "atom": "C3", "which_is": "C in pyridine (which has no bond to the surface), bonded to H and 2 C", "atoms_like_it_with_itself": 3, "bond_lengths_ang": {"H": [1.08], "C": [1.38, 1.39]}, "height_over_the_clean_face's_outermost_heavy_atom_ang": 0.3, "binding_energy_eV": {"r²SCAN": 290.56, "HSE06": 290.59, "PBEsol": 290.61}, "shifts": [{"from": "free pyridine's C bonded to H and 2 C (the one at 290.70 eV in r²SCAN, 1.39 and 1.39 Å from its heavy neighbours)", "eV": {"r²SCAN": -0.14, "HSE06": -0.15, "PBEsol": -0.2}, "initial-state_part_in_r²SCAN_eV": 0.54, "final-state_part_in_r²SCAN_eV": -0.68}], "in_r²SCAN": {"bader_charge_without_and_with_the_hole_e": [0.05, -1.24], "species'_gain_of_bader_electrons_with_the_hole": 0.07, "range_of_the_like_atoms'_initial-state_shifts_from_this_one_eV": [-0.03, 0.14], "correction_for_the_hole's_images_already_included_eV": 2.35}}], "agreement_of_the_functionals": {"shifts_whose_sign_they_agree_on": 2, "shifts_whose_sign_they_disagree_on": 0, "other_shifts_within_0.1_eV_of_zero_in_one_or_more": 1, "their_mean_span": "0.06 eV, or 29% of the shifts' mean size"}, "structure": {"about": "In Å, with z along the outward normal. The atoms with lines are numbered, and the rest of the species and the slab's nearest atoms follow.", "cell_ang": [[12.048, 0.0, 0.0], [-0.184, 12.041, 0.0], [0.0, 0.0, 21.0]], "atoms": ["N1 0.00 0.00 0.00", "C2 0.40 -1.20 -0.44", "C3 2.26 0.54 0.56", "C 2.67 -0.72 0.13", "C 1.73 -1.60 -0.39", "C 0.91 0.85 0.48", "H 3.71 -1.00 0.20", "H 2.02 -2.58 -0.74", "H -0.37 -1.85 -0.83", "H 0.53 1.81 0.82", "H 2.96 1.26 0.95", "H -1.43 0.58 -0.08", "O 5.97 -1.42 0.19", "O 9.83 -3.45 -0.17", "O -2.32 1.12 -0.18", "H 6.29 -0.50 0.06", "H 9.55 -2.86 0.53", "O 1.55 -4.62 -2.70", "O -1.25 3.57 -0.57", "O 9.34 -2.40 -2.56", "O 4.84 -3.46 -1.01", "Si 6.01 -2.35 -1.11", "O 0.57 -2.28 -3.75", "O 3.36 -5.54 -1.03", "O 0.59 2.97 -2.25", "O 0.31 0.38 -3.33", "Si 8.91 -3.54 -1.50", "O 5.74 -1.45 -2.46", "Si -2.26 2.41 -1.14", "Si -0.21 4.25 -1.61"]}, "run_times": ["the ground state of a slab in VASP, in PBEsol and then r²SCAN and then HSE06, with its answer to a field (112 atoms): 886 s on 16 vCPUs (AMD EPYC).", "a core hole of a slab in VASP, in PBEsol and then r²SCAN and then HSE06, 3 runs (112 atoms): 405 to 428 s each on 16 vCPUs (AMD EPYC, Intel Xeon)."]}